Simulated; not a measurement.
{"step": "ZrF* → Zr* + F*", "face": "ZrSi₂(021)", "about": "Part of a network of reactions for the thermal atomic layer deposition of ZrSi2 on itself. The slab was cut from the crystal at rev-vdW-DF2's lattice (a = 3.698, b = 14.789, c = 3.674 Å), and is 8.9 Å thick, with its lowest 56% of atoms held and Si outermost. In rev-vdW-DF2 it had the lowest surface energy, by only 2.8%, of 36 endings of 9 low-index faces that aren't polar, each in its smallest cell, at chemical potentials midway between those of the film's equilibria with its two neighbouring solids. In rev-vdW-DF2's tests of this slab with Cl, CO and an adatom, a finer k-mesh than the energies' moved an energy of adsorption by up to 0.02 eV (1.3%), a wider cell (where the site was the same) by 0.03 eV (2.3%), and more held layers by 0.10 eV (7.1%), where the percentages are of those energies' mean size. By rev-vdW-DF2's static energies this ending would take up more Si even at the film's Si-poor limit, so a lone fragment here binds to a face that would probably be partly covered.", "method": "Plane-wave PAW DFT in our DFT code. rev-vdW-DF2 made the structures and vibrations, from starts that learned potentials proposed, and r²SCAN+rVV10, optB88-vdW and RPBE are single points on those structures. optB88-vdW is close kin to rev-vdW-DF2, so their agreement shows little, and RPBE has no dispersion, so it binds large fragments too weakly. A star marks what is adsorbed. Each fragment is alone in its cell on a clean face, where a film that grows is crowded and rough. Energies are electronic, with no zero-point energy unless they say so. The slab is Zr18Si36, with its lowest 30 atoms held, in a cell of 0.92 nm² by 25 Å, with a dipole correction. Its k-mesh is 2×2 shifted for structures and 3×3 for energies, which are extrapolated from a Gaussian smearing of 0.2 eV. Each energy had a search for lower electronic states. rev-vdW-DF2's also tested for a magnet, and the other methods have spin only where it found one. Wavenumbers are with the slab held still, so by the reduced mass the stretch of a bond to one of its atoms is too low, by up to about half where that atom is much the lighter. Reactants and products are each at their lowest found, and apart, from runs that aren't among those timed here. Atoms count as bonded within 1.22 times the sum of their covalent radii plus 0.1 Å, and hollows of different stacking aren't told apart.", "search": "The learned potential PET-MAD began 18 scans and 40 guesses with the bonds half made, and refined the lowest, which it also tried at 24 other places. Another learned potential climbed from 32 copies of the lowest tops. DFT tried 2 of the lowest paths, and a lower one may exist. Moves between sites and conformers are taken to be faster than the step. One calculator jumped between all these structures, which is the likely cause of any warning on its trajectory's energy.", "known_errors": ["Against 15 barriers of small molecules on Ru, Rh, Ir and NiAl, derived from measurements (three are those of functionals that match molecular beams, one of them RPBE), the mean absolute error was 0.41 eV (46% of the mean size) in rev-vdW-DF2, 0.50 (55%) in r²SCAN+rVV10, 0.35 (39%) in optB88-vdW and 0.16 (18%) in RPBE. On average rev-vdW-DF2 put the 7 from the gas 0.56 eV (77%) too low, the 5 splittings on the surface 0.29 eV (31%) too low and the 3 recombinations 0.28 eV (22%) too high. In rev-vdW-DF2, 29 differences between them of over 0.2 eV (0.87 on average) were 58% off, and 86% had the right sign. So rev-vdW-DF2 missed our pass mark (0.2 eV and 25%, with differences under 50% off and 85% right in sign). RPBE met it. Trends between faces are barely tested. No measured case had a halogen, a precursor or a large ligand, or was on Mo or a silicide.", "In all 26 whole reactions that were checked against tabulated enthalpies (of metal halides, carbonyls and RuO₄), all four methods put the way from the gaseous precursor to the film too far uphill, by a mean 1.6 to 1.9 eV a molecule (47% to 57% of the mean size). Their spread doesn't show this error, and how it's shared among the steps is unknown.", "A random 162 steps were searched again on PET-MAD alone, about three times as hard and from another seed. In rev-vdW-DF2 its top was over 0.1 eV lower (about 14% of a typical barrier) in 24, and that much higher in 11. Only 10 of the lower ones were converged saddles that lead to the products, and those were at most 0.5 eV lower.", "As a test of the program alone, VASP made r²SCAN+rVV10 single points on the same structures for 1099 steps of smaller fragments without spin. Its barriers differed from our DFT code's by a mean 0.004 eV (0.6% of their mean size), and by at most 0.03."], "outcome": "The top is a saddle that was converged on DFT's forces, with a negative curvature along its mode. DFT relaxations from its two sides gave the structures before and after it. Those could stop at 0.05 eV/Å, so either may be a shelf and no true minimum.", "top_above_the_reactants_eV": {"rev-vdW-DF2": 1.68, "r²SCAN+rVV10": 1.74, "optB88-vdW": 1.68, "RPBE": 1.78, "range": "0.10 eV, 6% of their mean size (0.06 eV without RPBE)"}, "reaction_energy_eV": {"rev-vdW-DF2": 0.88, "r²SCAN+rVV10": 0.84, "optB88-vdW": 0.91, "RPBE": 1.07, "range": "0.23 eV, 25% of their mean size (0.07 eV without RPBE)", "signs": "agree"}, "rates": {"about": "By transition-state theory, at kT/h over the highest in free energy of the top and the two sides, with no tunnelling, diffusion or count of equivalent paths. Where two fragments meet, a constant is per site, and is to be multiplied by both coverages. The adsorbate's atoms vibrate harmonically on a rigid slab, with imaginary modes and those under 50 cm⁻¹ raised to that, which understates the entropy of what is loosely bound.", "°C": [200, 300, 400], "forward": {"rev-vdW-DF2_zero_point_change_to_the_top_eV": -0.01, "rev-vdW-DF2_prefactor_over_the_top_at_300_°C_per_s": "1.5e+12", "log10_rate_constant_per_s": {"rev-vdW-DF2": [-5.7, -2.5, -0.4], "r²SCAN+rVV10": [-6.3, -3.1, -0.8], "optB88-vdW": [-5.7, -2.6, -0.4], "RPBE": [-6.7, -3.4, -1.1], "range": [1.0, 0.9, 0.7], "range_without_RPBE": [0.6, 0.6, 0.4]}}, "backward": {"rev-vdW-DF2_zero_point_change_to_the_top_eV": -0.02, "rev-vdW-DF2_prefactor_over_the_top_at_300_°C_per_s": "7.3e+12", "log10_rate_constant_per_s": {"rev-vdW-DF2": [4.5, 6.0, 7.0], "r²SCAN+rVV10": [3.4, 5.1, 6.2], "optB88-vdW": [4.8, 6.2, 7.2], "RPBE": [5.4, 6.7, 7.7], "range": [2.0, 1.6, 1.5], "range_without_RPBE": [1.4, 1.1, 1.0]}}}, "in_rev-vdW-DF2": {"apart": {"ZrF*": "Zr to 4 Si and 2 Zr", "Zr*": "Zr to 4 Si and 3 Zr", "F*": "F to 1 Si and 1 Zr"}, "along_the_path": {"before": {"eV_against_the_top_on_the_structures_mesh": -1.68, "parting_Zr1–F2_Å": 1.92, "bonded": "Zr to 4 Si and 2 Zr"}, "top": {"eV_against_the_top_on_the_structures_mesh": 0.0, "parting_Zr1–F2_Å": 2.95, "bonded": "Zr to 4 Si and 3 Zr; F to 1 Si"}, "after": {"eV_against_the_top_on_the_structures_mesh": -0.28, "parting_Zr1–F2_Å": 3.91, "bonded": "Zr to 4 Si and 3 Zr; F to 1 Si and 1 Zr"}}, "at_the_top": {"bonds_to_the_slab_Å": {"Zr1–Si(s)": [2.58, 2.61, 2.7, 3.06], "Zr1–Zr(s)": [2.98, 3.03, 3.71], "F2–Si(s)": [1.7]}, "bader_charge_e": 0.13, "bader_charges_e": {"Zr1": 1.02, "F2": -0.89}, "work_function_eV": {"clean": 4.95, "with_it": 4.33}, "d_band_centre_of_the_bonded_atoms_when_clean_eV": 1.3, "largest_move_of_a_slab_atom_Å": 0.29, "wavenumbers_cm-1": "92i 102 119 164 172 496", "structure_Å": "Zr1 0.00 0.00 0.61; F2 -0.29 -2.83 1.40; Si(s) 0.42 -0.19 -2.05; Zr(s) 2.68 -1.79 -1.22; Zr(s) -0.10 2.46 -1.16; Zr(s) -2.25 -0.82 -1.17; Si(s) 0.01 -2.47 -0.24; Si(s) 2.21 0.91 -0.37; Si(s) -2.50 1.68 0.06"}}, "run_times": ["a search for a fragment's poses with the learned potential PET-MAD (56 atoms): 138 s on 16 vCPUs (AMD EPYC).", "a search for a step's saddles with the learned potential PET-MAD (56 atoms): 288 s on 16 vCPUs (Intel Xeon).", "rev-vdW-DF2 search for a saddle and its ends in our DFT code, with the learned potential PET-MAD choosing the steps, 2 runs (56 atoms): 349 to 541 s each on 16 vCPUs (AMD EPYC, Intel Xeon).", "rev-vdW-DF2 relaxation of a slab in our DFT code (54 atoms): 18 s on 16 vCPUs (AMD EPYC).", "rev-vdW-DF2 single point on a slab in our DFT code, with a search for lower electronic states, 3 runs (54 to 56 atoms): 11 to 131 s each on 16 vCPUs (AMD EPYC).", "r²SCAN+rVV10 single point on a slab in our DFT code, with a search for lower electronic states, 2 runs (54 to 56 atoms): 65 to 105 s each on 16 vCPUs (AMD EPYC, Intel Xeon).", "optB88-vdW single point on a slab in our DFT code, with a search for lower electronic states, 2 runs (54 to 56 atoms): 25 to 50 s each on 16 vCPUs (AMD EPYC, Intel Xeon).", "RPBE single point on a slab in our DFT code, with a search for lower electronic states, 2 runs (54 to 56 atoms): 16 to 45 s each on 16 vCPUs (AMD EPYC, Intel Xeon).", "searches for saddles and their ends with a learned potential, and not DFT (56 atoms): 23 s on one shared H100.", "rev-vdW-DF2 force constants of an adsorbate by finite differences in our DFT code (56 atoms): 73 s on 16 vCPUs (AMD EPYC)."]}